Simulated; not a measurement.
{"formula": "Zn3Ga4Al2", "space_group": "P3m1", "property": "plasma frequency and Fermi velocity", "method": {"name": "r²SCAN", "program": "The DFT code and BoltzTraP2 26.3.1", "known_error": "In our tests on 28 metals, its plasma frequencies missed the measured ones by 13% in the median and were mostly too high, most of all in the magnets Fe and FeSn, at 1.7 and 2.6 times the measured."}, "notes": ["BoltzTraP2 interpolated the bands from 3074 irreducible k-points. The sums over the Fermi surface are at 300 K, without spin–orbit coupling. The plasma frequency is Drude's, unscreened. All electrons are taken to have one mean free path λ, which isn't calculated. Correlations that make electrons heavier are left out."], "structure": {"cell": {"a": 2.791, "c": 22.065}, "sites": [["Zn", "1a", 0, 0, 0], ["Zn", "1a", 0, 0, 0.3315], ["Zn", "1b", "1/3", "2/3", 0.6566], ["Ga", "1a", 0, 0, 0.5479], ["Ga", "1a", 0, 0, 0.767], ["Ga", "1b", "1/3", "2/3", 0.1052], ["Ga", "1b", "1/3", "2/3", 0.89], ["Al", "1b", "1/3", "2/3", 0.2282], ["Al", "1b", "1/3", "2/3", 0.4357]], "relaxed_in": "r²SCAN", "starting_structure": "a calculated one from the Alexandria database"}, "values": {"plasma_frequency_eV": 9.45, "rms_fermi_velocity_1e5_m_per_s": 12.9, "resistivity_times_mean_free_path_1e-16_ohm_m2": 7.65}, "ground_state": {"method": "r²SCAN", "program": "dft", "energy_above_hull_meV_per_atom": 126, "magnetic_order": "none"}, "notes_on_the_results": {"notes": ["On their own k-mesh, these sums have 0.34 states per eV and atom at the Fermi level.", "The resistivity times λ is 7.27 × 10⁻¹⁶ Ω m² in the ab plane and 8.57 along c, with a harmonic mean of 7.65."]}, "run_times": {"this_property": ["r²SCAN single point with band energies (9 atoms, 392 k-points, bands at 90 k-points): 16 s on 4 vCPUs (AMD EPYC).", "r²SCAN single point with band energies, 10 runs (9 atoms, 392 k-points): from 6 s (bands at 147 k-points) to 43 s (bands at 1,025 k-points) on 16 vCPUs, summing to 4.2 min.", "BoltzTraP2, band interpolation and Boltzmann transport, 5 runs (9 atoms): from 18 s (8 bands, 90 irreducible k-points) to 1.7 min (9 bands, 3,074 irreducible k-points) on 4 vCPUs (Intel Xeon), summing to 3.2 min.", "Together these used 80 vCPU-minutes."]}}